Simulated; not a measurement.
{"material": "amorphous Zr₅₇Nb₄₃ oxide", "family": "optical oxide films and glasses", "design": {"base": "Zr", "second": "Nb", "second_percent": 43, "third": null, "third_percent": 0, "fourth": null, "fourth_percent": 0}, "nominal_atomic_percent": {"Nb": 13.37, "O": 68.9, "Zr": 17.73}, "method": "One cell of this glass, which learned potentials quenched from the melt and DFT then relaxed. One cell's values scatter about the glass's. Springs kept the hot anions from pairing. So fast a quench leaves more disorder than a real glass has, and the composition may really crystallise or unmix. VASP then calculated the cells in r²SCAN+rVV10 at one k-point, without spin. A cell counts as relaxed if no force is over 0.15 eV/Å. A learned potential proposes how the ions follow a strain or a field, and directions in which it slides are pinned. That can leave one cell's modulus a fifth too high. The moduli are Voigt's averages, an upper bound. Neighbours are counted within 1.32 times the cation's usual distance to its three nearest anions, and their means are over the cations. The mean bond length averages each kind of bond's median. The formation energy is from the elements' crystals and molecules, whose runs had their own cutoff and k-meshes, with no correction. The electrons' responses are plain r²SCAN's. The spectrum is of independent electrons on a finer mesh, with the empty bands raised by HSE06's shift. Tauc's line is fitted where α is 30,000 to 200,000 per cm, and no gap is given where it ends well below the cells' lowest transitions. The index is at 633 nm, from ε∞ in a finite field, with that spectrum's dispersion.", "check_against_measurements": {"summary": "Against measurements on dense films and bulk glasses of oxides and oxynitrides, this method's mean error, and its root-mean-square error in a change, were: density 1% low and 5% (45 cases); Young's modulus 18% low and 21% (29 cases); index 1% high and 3% (34 cases); dielectric constant κ 3% low and 37% (76 cases); Tauc gap 13% low and 23% (31 cases, and 1 with no value). Over amorphous materials of all sorts, they were 1% high and 2% for 50 bond lengths, and 1% high and 13% for 53 coordination numbers. No formation energy or thermal conductivity was compared.", "properties": {"density": {"bar": "met", "least_change_taken_as_resolved": "12%"}, "Young's modulus": {"bar": "missed, with an error in a change of 21% (23% among films), against a bar of 11% and 64% for predicting no change", "least_change_taken_as_resolved": "26%"}, "refractive index": {"bar": "missed, with an error in a change of 4.1% among films, against a bar of 3.5% and 19% for predicting no change", "least_change_taken_as_resolved": "7%"}, "dielectric constant κ": {"bar": "missed, with an error in a change of 37% (45% among films), against a bar of 15% and 90% for predicting no change", "least_change_taken_as_resolved": "57%"}, "Tauc gap": {"bar": "missed, with an error in a change of 23%, against a bar of 9% and 39% for predicting no change", "least_change_taken_as_resolved": "26%"}, "mean bond length": {"bar": "missed, with an error in a change of 2.7% among films, against a bar of 2% and 22% for predicting no change", "least_change_taken_as_resolved": "4%"}, "mean coordination number": {"bar": "missed, with an error in a change of 13% (15% among films), against a bar of 10% and 69% for predicting no change", "least_change_taken_as_resolved": "17%"}}}, "known_limit": "In the comparison with measurements, five of nine films with much La or Zr had a calculated κ of 1.6 to 1.8 times the measured one, though two of LaLuO₃ had a third too little. So a rise in κ that comes from adding either may not be real.", "atoms_in_the_cell": {"Nb": 12, "O": 66, "Zr": 18}, "density_g_per_cm3": 4.99, "youngs_modulus_gpa": 91.767, "mean_coordination": 5.9, "mean_bond_length_angstrom": 2.059, "formation_energy_ev_per_atom": -3.31, "static_dielectric_constant": 19.343, "refractive_index": 2.159, "tauc_gap_ev": 4.65, "bulk_modulus_gpa": 82.794, "shear_modulus_gpa": 34.885, "electronic_dielectric_constant": 4.473, "hse06_gap_between_levels_at_gamma_ev": 4.633, "failures": [], "structure_from_the_learned_potential": {"cubic_cell_side_angstrom": 10.811, "positions_angstrom": {"Nb": [[0.745, 1.632, 0.417], [5.006, 0.319, 1.299], [0.967, 3.767, 4.584], [10.142, 10.014, 2.565], [5.908, 7.445, 9.243], [1.615, 1.582, 7.335], [4.491, 5.511, 4.407], [5.372, 3.484, 0.327], [10.148, 8.674, 9.763], [7.78, 7.267, 5.911], [0.774, 4.423, 9.68], [8.607, 2.375, 9.273]], "O": [[1.307, 3.44, 0.637], [10.107, 0.119, 4.324], [10.053, 3.055, 4.882], [0.48, 4.559, 2.77], [8.502, 5.777, 4.345], [1.811, 8.431, 10.034], [0.855, 6.852, 1.749], [5.788, 9.609, 2.312], [8.599, 0.118, 2.204], [5.474, 3.922, 3.594], [1.474, 9.83, 2.799], [8.456, 3.14, 2.22], [2.809, 5.051, 3.79], [6.922, 0.963, 4.261], [4.706, 0.73, 10.324], [1.892, 0.341, 10.594], [6.709, 3.11, 6.923], [6.814, 7.388, 0.161], [1.65, 3.254, 6.321], [3.32, 7.061, 1.964], [2.277, 6.76, 6.872], [9.717, 8.309, 3.082], [0.772, 5.807, 8.424], [4.357, 1.208, 4.735], [8.633, 9.553, 9.431], [3.838, 9.393, 0.747], [5.685, 10.315, 6.54], [9.533, 7.002, 10.098], [6.402, 4.924, 1.002], [7.129, 8.002, 7.561], [7.369, 1.116, 8.897], [4.604, 6.436, 8.073], [9.218, 5.884, 6.954], [9.307, 3.085, 7.707], [6.889, 8.41, 4.777], [9.799, 4.316, 10.15], [3.881, 4.014, 1.204], [5.585, 9.324, 9.213], [4.816, 3.685, 9.344], [4.331, 7.105, 5.293], [10.715, 9.38, 0.725], [0.108, 0.608, 7.746], [0.364, 5.729, 4.961], [4.368, 7.184, 10.366], [0.16, 1.194, 2.063], [3.758, 9.584, 4.405], [9.481, 8.099, 5.768], [5.718, 6.4, 3.076], [8.584, 10.474, 6.627], [4.487, 4.24, 5.947], [1.648, 0.378, 5.763], [2.18, 5.564, 10.446], [6.93, 5.73, 8.945], [3.248, 8.868, 7.961], [9.909, 1.489, 10.34], [1.874, 2.411, 3.761], [8.744, 5.816, 1.772], [3.091, 0.851, 8.115], [3.539, 0.923, 2.132], [7.43, 3.499, 10.149], [1.095, 8.579, 5.534], [7.628, 3.297, 4.557], [0.015, 8.611, 7.966], [5.99, 1.972, 1.359], [6.765, 5.587, 6.147], [1.241, 2.795, 8.955]], "Zr": [[1.946, 8.545, 1.292], [5.561, 4.632, 7.717], [3.016, 8.482, 6.011], [8.499, 4.177, 6.194], [2.575, 0.482, 3.919], [2.173, 5.175, 1.745], [7.371, 4.686, 2.941], [2.688, 6.931, 8.881], [7.146, 10.173, 7.908], [0.202, 6.887, 6.635], [5.192, 7.702, 1.517], [3.43, 10.162, 9.528], [8.142, 5.53, 10.648], [10.179, 6.327, 3.141], [5.76, 10.122, 4.603], [10.469, 10.059, 6.194], [5.722, 2.592, 5.114], [8.731, 1.746, 3.55]]}}, "structure_relaxed_by_dft": {"cubic_cell_side_angstrom": 10.826, "positions_angstrom": {"Nb": [[0.759, 1.626, 0.415], [5.018, 0.322, 1.308], [0.97, 3.79, 4.589], [10.155, 10.029, 2.566], [5.926, 7.451, 9.243], [1.606, 1.59, 7.345], [4.498, 5.523, 4.417], [5.38, 3.48, 0.33], [10.158, 8.689, 9.78], [7.796, 7.273, 5.903], [0.769, 4.426, 9.687], [8.627, 2.37, 9.293]], "O": [[1.305, 3.445, 0.632], [10.119, 0.119, 4.327], [10.067, 3.072, 4.886], [0.477, 4.568, 2.773], [8.51, 5.796, 4.35], [1.796, 8.425, 10.052], [0.865, 6.871, 1.767], [5.784, 9.627, 2.332], [8.622, 0.143, 2.198], [5.477, 3.931, 3.608], [1.466, 9.83, 2.811], [8.467, 3.15, 2.223], [2.81, 5.069, 3.802], [6.927, 0.965, 4.265], [4.733, 0.74, 10.343], [1.902, 0.324, 10.605], [6.731, 3.112, 6.936], [6.818, 7.388, 0.156], [1.634, 3.264, 6.335], [3.331, 7.073, 1.954], [2.289, 6.779, 6.897], [9.71, 8.328, 3.086], [0.778, 5.803, 8.433], [4.362, 1.213, 4.711], [8.626, 9.548, 9.45], [3.855, 9.41, 0.745], [5.676, 10.308, 6.549], [9.551, 7.009, 10.116], [6.415, 4.916, 1.01], [7.128, 8.005, 7.561], [7.389, 1.113, 8.9], [4.627, 6.442, 8.088], [9.231, 5.891, 6.963], [9.321, 3.101, 7.731], [6.896, 8.423, 4.781], [9.81, 4.317, 10.171], [3.888, 4.027, 1.21], [5.609, 9.335, 9.235], [4.817, 3.704, 9.363], [4.348, 7.115, 5.308], [10.731, 9.396, 0.726], [0.093, 0.615, 7.751], [0.368, 5.751, 4.968], [4.376, 7.197, 10.376], [0.203, 1.184, 2.071], [3.749, 9.605, 4.42], [9.5, 8.107, 5.772], [5.72, 6.4, 3.072], [8.59, 10.474, 6.627], [4.507, 4.25, 5.958], [1.639, 0.407, 5.763], [2.169, 5.572, 10.463], [6.953, 5.743, 8.951], [3.276, 8.869, 7.993], [9.925, 1.479, 10.364], [1.889, 2.442, 3.764], [8.76, 5.822, 1.777], [3.085, 0.843, 8.123], [3.521, 0.913, 2.11], [7.432, 3.498, 10.155], [1.107, 8.605, 5.567], [7.632, 3.308, 4.562], [10.825, 8.623, 7.98], [5.987, 1.98, 1.386], [6.784, 5.591, 6.155], [1.227, 2.784, 8.974]], "Zr": [[1.956, 8.562, 1.292], [5.584, 4.629, 7.732], [3.038, 8.498, 6.034], [8.526, 4.182, 6.197], [2.567, 0.495, 3.91], [2.178, 5.177, 1.746], [7.375, 4.697, 2.952], [2.703, 6.936, 8.909], [7.152, 10.183, 7.912], [0.206, 6.9, 6.653], [5.206, 7.72, 1.513], [3.455, 10.187, 9.536], [8.154, 5.53, 10.666], [10.193, 6.349, 3.137], [5.764, 10.134, 4.603], [10.491, 10.077, 6.205], [5.735, 2.593, 5.12], [8.739, 1.752, 3.557]]}}, "run_times": ["melt and quench on the learned potential PET-MAD-S 1.6 (with VASP's single points, to correct its pressure), 5 runs (103 atoms): 8,200 to 8,566 s each on 4 vCPUs (AMD EPYC).", "r²SCAN+rVV10 relaxation in VASP, 6 runs (96 to 103 atoms): 371 to 1,684 s each on 16 vCPUs (AMD EPYC, Intel Xeon).", "r²SCAN response to a field in VASP, 4 runs (96 to 103 atoms): 1,379 to 4,146 s each on 16 vCPUs (AMD EPYC, Intel Xeon).", "r²SCAN response to a field in VASP (again, by damped steps, as the Born charges had missed their sum rule) (103 atoms): 5,649 s on 16 vCPUs (AMD EPYC).", "r²SCAN+rVV10 force constants in VASP, 4 runs (96 to 103 atoms): 750 to 791 s each on 16 vCPUs (AMD EPYC).", "r²SCAN+rVV10 elastic constants in VASP, 6 runs (96 to 103 atoms): 924 to 1,528 s each on 16 vCPUs (AMD EPYC, Intel Xeon).", "HSE06 levels in VASP, 4 runs (96 to 103 atoms): 187 to 615 s each on 16 vCPUs (AMD EPYC).", "r²SCAN optical spectrum in VASP, 4 runs (96 to 103 atoms): 682 to 1,029 s each on 16 vCPUs (AMD EPYC, Intel Xeon).", "melt and quench on the learned potential PET-MAD-S 1.6 (96 atoms): 7,180 s on 4 vCPUs (AMD EPYC)."]}